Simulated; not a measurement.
{"formula": "U2Ni2Sn", "space_group": "P4/mbm", "property": "altermagnetism and spin splitting", "method": {"name": "r²SCAN", "program": "dft", "known_error": "Its classing of a given order agreed with a second analysis for all 137 antiferromagnets in our tests, so it is as sure as the calculated order and structure."}, "notes": ["These values belong to the calculated collinear order, which may well not be the real one, and another order would have others.", "The values leave out spin–orbit coupling.", "The remaining notes are on the crystal's structure and ground state.", "A partly filled 5f shell has several states in r²SCAN, and a calculation can end in one that is up to 0.1 eV per atom above the lowest, with another gap and another ranking of the magnetic orders. In our tests, r²SCAN's volumes for metals with moments on uranium ran from 4% too small to 7% too large.", "The moments on uranium are the spins alone, without the orbital moment, which opposes the spin and is usually as large or larger. The real moments on uranium, and their order, may be quite different, and in many such metals they vanish.", "DFT can miss strong correlation in the 5f bands of uranium, so the real states at the Fermi level may be quite different.", "r²SCAN can give a metal moments that are too large, or that the real one lacks, and can choose the wrong order."], "caution": "The crystal's structure or ground state is in some doubt; see the notes after the results.", "structure": {"cell": {"a": 7.374, "c": 3.619}, "sites": [["U", "4g", 0.1747, 0.6747, 0], ["Ni", "4h", 0.3762, 0.8762, 0.5], ["Sn", "2b", 0, 0, 0.5]], "relaxed_in": "r²SCAN", "starting_structure": "a calculated one from the Materials Project"}, "values": {"is_altermagnet": false, "largest_spin_moment_within_a_sphere_μB": 2.0, "best_other_order_less_best_altermagnet_meV_per_magnetic_atom": -5.4}, "ground_state": {"method": "r²SCAN", "program": "dft", "energy_above_hull_meV_per_atom": 67, "magnetic_order": "antiferromagnetic"}, "notes_on_the_results": {"notes": ["In the calculated order, spins are opposed in all of the U–U pairs at 3.62 Å and in all at 3.64 Å. The real crystal's pattern can be another.", "It isn't an altermagnet, since a translation takes one spin's atoms to the other's, which makes the two spins' bands the same at every k-point. Of the orders that were searched, the best altermagnet lies 5.4 meV per U higher.", "The remaining notes are on the crystal's structure and ground state.", "The pattern of the opposed spins is in doubt, since the order that was lowest in rougher runs seems to lack a change of structure by which the ground state gained.", "Spin–orbit coupling takes the ground state's density of states at the Fermi level from 0.80 to 0.96 per eV per atom. So large a change may come from a sharp peak, and is then unreliable."]}}